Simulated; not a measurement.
{"formula": "Zr2TiNi2Pd2As4", "space_group": "Pm", "property": "Bader charges", "method": {"name": "r²SCAN, with Bader's analysis of the density", "program": "our DFT code", "known_error": "In our tests on over 100 crystals, our DFT code's and VASP's mean charges of an element differed by 0.01 e in the median, and by about 0.3 e at most, in perchlorates, where our DFT code's match a calculation with all the electrons."}, "notes": ["Sites are numbered by element in the order of the structure's list, and are given only where an element's atoms differ by 0.05 e or more.", "A Bader charge is not an oxidation state: in a salt it's usually smaller, and in an alloy it also counts how the atoms share the space.", "Our own script averages the atoms' charges, and gives any maximum of the density on a bond between two like atoms of a non-metal or metalloid to those atoms.", "Electrons between the atoms, as in an electride, count as an atom's unless the density has a maximum there."], "structure": {"cell": {"a": 6.43, "b": 3.811, "c": 7.493, "beta": 91.35}, "sites": [["Zr", "1a", 0, 0, 0], ["Zr", "1b", 0.0712, 0.5, 0.3808], ["Ti", "1a", 0.5036, 0, 0.8836], ["Ni", "1b", 0.167, 0.5, 0.7505], ["Ni", "1b", 0.6821, 0.5, 0.1297], ["Pd", "1a", 0.3864, 0, 0.2683], ["Pd", "1a", 0.8968, 0, 0.6274], ["As", "1a", 0.3036, 0, 0.5942], ["As", "1a", 0.7739, 0, 0.3044], ["As", "1b", 0.3014, 0.5, 0.0524], ["As", "1b", 0.7646, 0.5, 0.8171]], "relaxed_in": "r²SCAN", "starting_structure": "a calculated one from the Open Quantum Materials Database"}, "values": {"mean_charges_e": {"Zr": 1.66, "Ti": 1.43, "Ni": -0.16, "Pd": -0.45, "As": -0.88}, "charges_of_unlike_sites_e": {"Zr1": 1.61, "Zr2": 1.71, "As1": -0.64, "As2": -0.85, "As3": -1.1, "As4": -0.92}, "mean_basin_volumes_Å3": {"Zr": 13.6, "Ti": 10.4, "Ni": 13.0, "Pd": 18.6, "As": 20.7}}, "ground_state": {"method": "r²SCAN", "program": "our DFT code", "energy_above_hull_meV_per_atom": 26, "magnetic_order": "none"}, "run_times": {"this_property": ["Our DFT code, r²SCAN single point with Bader charges (11 atoms, 480 k-points): 58 s on 16 vCPUs (Intel Xeon)."]}}